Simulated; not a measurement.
{"formula": "NiGa2O4", "space_group": "Imma", "property": "electric field gradients and quadrupole couplings", "method": {"name": "r²SCAN+U (U = 2.4 eV on Ni)", "program": "our DFT code", "known_error": "In our tests on 74 crystals, none a known magnet or with a U, 83 quadrupole couplings lay typically 10% from the measured ones, but small ones can be far off, and in four salts with nearly degenerate d orbitals Fe's Mössbauer splittings were mostly 1.6 to 3 times too large."}, "notes": ["The gradients are for atoms at rest. Vzz is the tensor's principal value of largest size. A coupling is the size of eQVzz/h, for the isotope's tabulated quadrupole moment Q (Stone, IAEA, INDC(NDS)-0833, 2021). A site's number counts its element's sites in the structure's order.", "The gradient at Ni is less sure than the known error says. In our repeats of gradients over 0.3 × 10²¹ V/m² that passed our other checks, our DFT code's and VASP's sizes differed by over a quarter at 17 of 48 sites of Ni and 12 of 44 of Ir, against 4% of all others.", "The gradients are those of the magnetic state, whose order, uneven filling of the orbitals or slight distortion can give a site a gradient or an asymmetry that the structure's symmetry forbids. Where it makes a site's atoms differ, the largest is given. An NQR line leaves out the hyperfine field of that order, which would split it.", "The remaining notes are on the crystal's structure and ground state.", "In our tests on oxides of divalent Mn or Ni, the gap in r²SCAN with a U was mostly too narrow, by up to 1.8 eV.", "r²SCAN+U can choose the wrong magnetic order, or give one to a crystal that really has none.", "With a U, an order of the d orbitals can distort a crystal far more than it really does."], "caution": "The crystal's structure or ground state is in some doubt; see the notes after the results.", "structure": {"cell": {"a": 5.865, "b": 6.04, "c": 8.178}, "sites": [["Ni", "4e", 0, 0.25, 0.6334], ["Ga", "4a", 0, 0, 0], ["Ga", "4c", 0.25, 0.25, 0.25], ["O", "8h", 0, 0.0306, 0.2413], ["O", "8i", 0.2259, 0.25, 0.0069]], "relaxed_in": "r²SCAN+U (U = 2.4 eV on Ni)", "starting_structure": "a calculated one from the Materials Project"}, "values": {"sites": {"Ni": {"Vzz_1e21_V_per_m2": 5.82, "asymmetry": 0.06, "isotope": "61Ni", "quadrupole_coupling_size_MHz": 22.8, "highest_NQR_line_MHz": 11.4}, "Ga1": {"Vzz_1e21_V_per_m2": -2.3, "asymmetry": 0.74, "Vzz_axis": "at 40° to its shortest bond (to O)", "isotope": "69Ga", "quadrupole_coupling_size_MHz": 9.52, "highest_NQR_line_MHz": 5.18}, "Ga2": {"Vzz_1e21_V_per_m2": -2.02, "asymmetry": 0.09, "Vzz_axis": "at 47° to its shortest bond (to O)", "isotope": "69Ga", "quadrupole_coupling_size_MHz": 8.36, "highest_NQR_line_MHz": 4.18}, "O1": {"Vzz_1e21_V_per_m2": 0.68, "asymmetry": 0.13, "isotope": "17O", "quadrupole_coupling_size_MHz": 0.423, "highest_NQR_line_MHz": 0.127}, "O2": {"Vzz_1e21_V_per_m2": 1.44, "asymmetry": 0.61, "isotope": "17O", "quadrupole_coupling_size_MHz": 0.891, "highest_NQR_line_MHz": 0.252}}}, "ground_state": {"method": "r²SCAN+U", "program": "our DFT code", "energy_above_hull_meV_per_atom": 97, "magnetic_order": "antiferromagnetic"}, "notes_on_the_results": {"notes": ["By Löwdin's projections, Ga1's p orbital along the axis of Vzz holds 0.43 electrons, and the two across it 0.44 each on average; Ga2's p orbital along the axis of Vzz holds 0.43 electrons, and the two across it 0.44 each on average. These counts move charge from anions to cations, so they compare only between sites with like neighbours, and to about 0.03 electron. In our tests an imbalance of under 0.2 electron followed the gradient poorly.", "The remaining notes are on the crystal's structure and ground state.", "The crystal's relaxation began in space group I4_1/amd with 14 atoms in the primitive cell, and didn't keep that symmetry.", "The crystal lies 97 meV per atom above another structure of this formula, one from OQMD in space group P4_122.", "The electrons with a U may settle in several states, and this is the lowest that a search found in this cell."]}, "run_times": {"this_property": ["Our DFT code, r²SCAN+U single point with electric field gradients (28 atoms, 150 k-points, spin-polarised): 38 s on 16 vCPUs (AMD EPYC).", "Our DFT code, r²SCAN+U single point (28 atoms, 150 k-points, spin-polarised): 45 s on 16 vCPUs (AMD EPYC).", "Together these used 22 vCPU-minutes."]}}